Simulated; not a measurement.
{"formula": "Li2CrZr2S6", "space_group": "C2/m", "property": "orbital make-up of the electronic states", "method": {"name": "r²SCAN, with Löwdin's projections of the states", "program": "our DFT code", "known_error": "In our tests on 61 crystals, our DFT code and VASP agreed within 0.05 eV on a centre and 1 point on a share nine times in ten, but another choice of orbitals often changes a share by 10 to 60% of itself, and typically moves a centre by 0.1 eV, or by 0.3 for an early metal's d and 0.7 for a metal's p."}, "notes": ["Our DFT code projects the states on free atoms' orbitals, made orthogonal by Löwdin's method, and our own script averages over energy, so counts and shares are approximate.", "A shell's centre is the mean energy of the middle 80% of its filled states, over all its element's atoms, and its marks are the means around their 10% and 90% points. Its count includes its share of the bonds, so a formally empty shell has one too.", "Energies are from the Fermi level, and states are counted down to −17 eV. A shell may have gaps between its marks, so its centre is a mean and needn't be a level. Weight in a distant band can pull a mark far out, and the centre too.", "Densities of states are of both spins, and are converged to about 5%, except beside narrow peaks and in dips. Those at the Fermi level are averaged over about 0.1 eV, so beside a steep edge they take in its tail.", "The rest of the states lies in shells that aren't named, such as most elements' outer s, or in no orbital, as between the atoms. Most metals' empty p shells aren't projected on, so their neighbours' counts and shares take in part of that weight.", "The remaining notes are on the crystal's structure and ground state.", "Without a U, r²SCAN can turn an insulating sulfide or selenide with moments into a metal, as r²SCAN did GaV₄S₈ in our tests, though most such metals had no gap in HSE06 either.", "r²SCAN can give a metal moments that are too large, or that the real one lacks, and can choose the wrong order."], "structure": {"cell": {"a": 6.211, "b": 10.734, "c": 6.517, "beta": 108.16}, "sites": [["Li", "4g", 0, 0.1671, 0], ["Cr", "2c", 0, 0, 0.5], ["Zr", "4h", 0, 0.3347, 0.5], ["S", "4i", 0.2358, 0, 0.2636], ["S", "8j", 0.2361, 0.1597, 0.736]], "relaxed_in": "r²SCAN", "starting_structure": "a calculated one from the Alexandria database"}, "values": {"filled_shells": {"Cr 3d": {"electrons_per_atom": 4.7, "centre_eV": -3.56, "lower_mark_eV": -6.4, "upper_mark_eV": -2.1}, "Zr 4d": {"electrons_per_atom": 2.7, "centre_eV": null, "lower_mark_eV": null, "upper_mark_eV": -1.2}, "S 3p": {"electrons_per_atom": 4.8, "centre_eV": -4.27, "lower_mark_eV": -5.9, "upper_mark_eV": -2.6}}, "states_at_the_fermi_level_per_eV_per_atom": 0.26, "mean_states_per_eV_per_atom_in_ranges_from_the_fermi_level": {"−1.5 to 0 eV": 0.061, "−0.3 to 0 eV": 0.18, "0 to 0.3 eV": 0.67, "0 to 1.5 eV": 0.56}, "shares_at_the_fermi_level_percent": {"Zr 4d": 60, "Cr 3d": 17, "S 3p": 16, "the rest": 7}, "states_at_the_fermi_level_per_eV_per_atom_of_its_element": {"Cr 3d": 0.49, "Zr 4d": 0.88, "S 3p": 0.077}}, "ground_state": {"method": "r²SCAN", "program": "our DFT code", "energy_above_hull_meV_per_atom": 32, "magnetic_order": "antiferromagnetic"}, "notes_on_the_results": {"notes": ["Part of Zr 4d lies far down, among the s bands, which pull its lower mark down to −11.3 eV, and can pull its centre too, which comes out at −4.78 eV, so neither is given as a value.", "Within 1.5 eV of the Fermi level the density of states, per eV and atom and averaged over about 0.1 eV, is highest (0.88) at +0.25 eV. It stays above half of that from +0.08 to +0.58 eV. Unaveraged, it is under 0.002, as in a gap or a very light band, from about −1.83 to −0.63 eV.", "The remaining notes are on the crystal's structure and ground state.", "The ground state's Fermi level lies about 0.6 eV above a gap of about 1.2 eV, with 2 electrons between them for every 22 atoms."]}, "run_times": {"this_property": ["Our DFT code, r²SCAN single point with density of states (22 atoms, 147 k-points, 1,014-point k-mesh for the density of states, spin-polarised): 2.1 min on 16 vCPUs (Intel Xeon)."]}}